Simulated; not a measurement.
{"formula": "Mn2Hg5", "space_group": "P4/mbm", "property": "electric field gradients and quadrupole couplings", "method": {"name": "r²SCAN", "program": "dft", "known_error": "In our tests on 74 crystals, none a known magnet or with a U, 83 quadrupole couplings lay typically 10% from the measured ones, but small ones can be far off, and in four salts with nearly degenerate d orbitals Fe's Mössbauer splittings were mostly 1.6 to 3 times too large."}, "notes": ["The gradients are for atoms at rest. Vzz is the tensor's principal value of largest size. A coupling is the size of eQVzz/h, for the isotope's tabulated quadrupole moment Q (Stone, IAEA, INDC(NDS)-0833, 2021). A site's number counts its element's sites in the structure's order. The gradients are calculated with harder PAW data than usual, which can change the gradients at elements other than Hg by about a tenth.", "Spin–orbit coupling is left out, which can move the gradients at and beside Hg. In our tests it moved some heavy elements' by next to nothing, and Bi's in Bi₂Se₃ by over half.", "The gradients are those of the magnetic state, whose order, uneven filling of the orbitals or slight distortion can give a site a gradient or an asymmetry that the structure's symmetry forbids. Where it makes a site's atoms differ, the largest is given. An NQR line leaves out the hyperfine field of that order, which would split it.", "The remaining notes are on the crystal's structure and ground state.", "r²SCAN can give a metal moments that are too large, or that the real one lacks, and can choose the wrong order."], "caution": "Some of these results are doubtful; see the notes after them.", "structure": {"cell": {"a": 9.846, "c": 3.024}, "sites": [["Mn", "4g", 0.1798, 0.6798, 0], ["Hg", "2c", 0, 0.5, 0.5], ["Hg", "8j", 0.0638, 0.2038, 0.5]], "relaxed_in": "r²SCAN", "starting_structure": "a measured one from the Crystallography Open Database"}, "values": {"sites": {"Mn": {"Vzz_1e21_V_per_m2": -2.17, "asymmetry": 0.36, "isotope": "55Mn", "quadrupole_coupling_size_MHz": 17.3, "highest_NQR_line_MHz": 5.06}}}, "ground_state": {"method": "r²SCAN", "program": "dft", "energy_above_hull_meV_per_atom": 26, "magnetic_order": "antiferromagnetic"}, "notes_on_the_results": {"notes": ["At Mn, a coarser mesh of k-points may change the gradient by up to a quarter, or by 0.04 × 10²¹ V/m² where it is small."]}, "run_times": {"this_property": ["r²SCAN single point with electric field gradients, 2 runs (28 atoms, spin-polarised, 800 eV cutoff): 1.9 min (90 k-points) and 2.8 min (180 k-points) on 16 vCPUs (Intel Xeon)."]}}